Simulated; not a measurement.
{"series": "A free film of a compound in the phase monoclinic (P2₁/c) with (-111) faces, 5 layers of cations thick, at its crystal's own lattice, with 4 × (H2O taken up) on each face of the cell", "what_changes": "the compound", "about": "These values are gathered from the members' own records, and the series may have further members that aren't given here. A pair of members is compared in the methods that have both. The methods disagree on it if two put it in opposite orders, each by more than any stated margin, and it's otherwise too close to tell if one is within that margin. Signs are counted likewise. A percentage is null where the mean size is within the margin. Agreement between methods doesn't show that they're right.", "quantities": [{"quantity": "the mean surface energy of its two faces, against free H2O at 0 K, in J/m²", "methods_and_checks": ["Single points, in VASP unless another code is named, on r²SCAN+rVV10 structures that the learned potential PET-MAD searched, at 0 K with static nuclei. One-shot HSE06 is HSE06's energy and levels on r²SCAN+rVV10's orbitals, without self-consistency. r²SCAN+rVV10's adsorption energies of water, with no vibrations, against 10 heats measured on oxides' powders: 39% off on average (our mark is 25%), and 10 are too large in size; the changes between them are 59% off (mark 50%), and 26 of 33 go the right way. This missed our marks. r²SCAN+rVV10's adsorption energies of water and ammonia, with no vibrations, against 6 from thermal desorption off single faces of TiO2 and MgO: 24% off on average (our mark is 25%), and 5 are too large in size; the changes between them are 40% off (mark 50%), and 6 of 6 go the right way. This met our marks. r²SCAN+rVV10's surface energies with water, against 7 measured on powders: 62% off on average (our mark is 25%), and 0 are too large in size; the changes between them are 92% off (mark 50%), and 13 of 17 go the right way. This missed our marks. A search with twice the effort, from another seed, found a lower form, by over 0.02 J/m², in 3 of 34 films with an ending or moved ions that keep their phase. The largest gain was 0.09 J/m², or 8% of their mean surface energy. The records give the forms so found, but a film with no such start may have missed as much."], "members": [{"member": "HfO2", "note": "Some of its molecules are on no cation, and its levels depend on how those are turned, so they aren't compared.", "r²SCAN+rVV10": -0.395, "r²SCAN": -0.425, "PBEsol": -0.519, "LDA": -0.842, "one-shot HSE06": -0.303}, {"member": "ZrO2", "note": "Some of its molecules are on no cation, and its levels depend on how those are turned, so they aren't compared.", "r²SCAN+rVV10": -0.393, "r²SCAN": -0.417, "PBEsol": -0.496, "LDA": -0.803, "one-shot HSE06": -0.297}, {"member": "Hf0.5Zr0.5O2", "note": "Some of its molecules are on no cation, and its levels depend on how those are turned, so they aren't compared.", "r²SCAN+rVV10": -0.398, "r²SCAN": -0.424, "PBEsol": -0.513, "LDA": -0.832, "one-shot HSE06": -0.299}], "agreement": {"margin": 0.02, "all methods": {"on_each_member's_sign": {"agree": 3, "disagree": 0}, "on_each_pair's_order": {"agree": 0, "disagree": 0, "too_close_to_tell": 3}}, "r²SCAN against r²SCAN+rVV10": {"on_each_member's_sign": {"agree": 3, "disagree": 0}, "on_each_pair's_order": {"agree": 0, "disagree": 0, "too_close_to_tell": 3}, "mean_difference": -0.0267, "mean_absolute_difference_as_percent_of_the_mean_size": 6.7, "mean_absolute_difference_in_changes_between_members_as_percent_of_their_mean_size": null}, "PBEsol against r²SCAN+rVV10": {"on_each_member's_sign": {"agree": 3, "disagree": 0}, "on_each_pair's_order": {"agree": 0, "disagree": 0, "too_close_to_tell": 3}, "mean_difference": -0.114, "mean_absolute_difference_as_percent_of_the_mean_size": 28.8, "mean_absolute_difference_in_changes_between_members_as_percent_of_their_mean_size": null}, "LDA against r²SCAN+rVV10": {"on_each_member's_sign": {"agree": 3, "disagree": 0}, "on_each_pair's_order": {"agree": 0, "disagree": 0, "too_close_to_tell": 3}, "mean_difference": -0.43, "mean_absolute_difference_as_percent_of_the_mean_size": 108.9, "mean_absolute_difference_in_changes_between_members_as_percent_of_their_mean_size": null}, "one-shot HSE06 against r²SCAN+rVV10": {"on_each_member's_sign": {"agree": 3, "disagree": 0}, "on_each_pair's_order": {"agree": 0, "disagree": 0, "too_close_to_tell": 3}, "mean_difference": 0.0957, "mean_absolute_difference_as_percent_of_the_mean_size": 24.2, "mean_absolute_difference_in_changes_between_members_as_percent_of_their_mean_size": null}}}, {"quantity": "the film's energy over the compound's usual crystal, against free H2O at 0 K, in meV per cation", "methods_and_checks": ["Single points, in VASP unless another code is named, on r²SCAN+rVV10 structures that the learned potential PET-MAD searched, at 0 K with static nuclei. One-shot HSE06 is HSE06's energy and levels on r²SCAN+rVV10's orbitals, without self-consistency. r²SCAN+rVV10's adsorption energies of water, with no vibrations, against 10 heats measured on oxides' powders: 39% off on average (our mark is 25%), and 10 are too large in size; the changes between them are 59% off (mark 50%), and 26 of 33 go the right way. This missed our marks. r²SCAN+rVV10's adsorption energies of water and ammonia, with no vibrations, against 6 from thermal desorption off single faces of TiO2 and MgO: 24% off on average (our mark is 25%), and 5 are too large in size; the changes between them are 40% off (mark 50%), and 6 of 6 go the right way. This met our marks. r²SCAN+rVV10's surface energies with water, against 7 measured on powders: 62% off on average (our mark is 25%), and 0 are too large in size; the changes between them are 92% off (mark 50%), and 13 of 17 go the right way. This missed our marks. A search with twice the effort, from another seed, found a lower form, by over 0.02 J/m², in 3 of 34 films with an ending or moved ions that keep their phase. The largest gain was 0.09 J/m², or 8% of their mean surface energy. The records give the forms so found, but a film with no such start may have missed as much."], "members": [{"member": "HfO2", "note": "Some of its molecules are on no cation, and its levels depend on how those are turned, so they aren't compared.", "r²SCAN+rVV10": -107.4, "r²SCAN": -115.5, "PBEsol": -141.1, "LDA": -229.0, "one-shot HSE06": -82.3}, {"member": "ZrO2", "note": "Some of its molecules are on no cation, and its levels depend on how those are turned, so they aren't compared.", "r²SCAN+rVV10": -108.8, "r²SCAN": -115.6, "PBEsol": -137.5, "LDA": -222.3, "one-shot HSE06": -82.4}, {"member": "Hf0.5Zr0.5O2", "note": "Some of its molecules are on no cation, and its levels depend on how those are turned, so they aren't compared.", "r²SCAN+rVV10": -109.1, "r²SCAN": -116.4, "PBEsol": -140.9, "LDA": -228.4, "one-shot HSE06": -82.1}], "agreement": {"margin": 3.0, "all methods": {"on_each_member's_sign": {"agree": 3, "disagree": 0}, "on_each_pair's_order": {"agree": 0, "disagree": 0, "too_close_to_tell": 3}}, "r²SCAN against r²SCAN+rVV10": {"on_each_member's_sign": {"agree": 3, "disagree": 0}, "on_each_pair's_order": {"agree": 0, "disagree": 0, "too_close_to_tell": 3}, "mean_difference": -7.4, "mean_absolute_difference_as_percent_of_the_mean_size": 6.8, "mean_absolute_difference_in_changes_between_members_as_percent_of_their_mean_size": null}, "PBEsol against r²SCAN+rVV10": {"on_each_member's_sign": {"agree": 3, "disagree": 0}, "on_each_pair's_order": {"agree": 0, "disagree": 0, "too_close_to_tell": 3}, "mean_difference": -31.4, "mean_absolute_difference_as_percent_of_the_mean_size": 29.0, "mean_absolute_difference_in_changes_between_members_as_percent_of_their_mean_size": null}, "LDA against r²SCAN+rVV10": {"on_each_member's_sign": {"agree": 3, "disagree": 0}, "on_each_pair's_order": {"agree": 0, "disagree": 0, "too_close_to_tell": 3}, "mean_difference": -118.0, "mean_absolute_difference_as_percent_of_the_mean_size": 108.9, "mean_absolute_difference_in_changes_between_members_as_percent_of_their_mean_size": null}, "one-shot HSE06 against r²SCAN+rVV10": {"on_each_member's_sign": {"agree": 3, "disagree": 0}, "on_each_pair's_order": {"agree": 0, "disagree": 0, "too_close_to_tell": 3}, "mean_difference": 26.2, "mean_absolute_difference_as_percent_of_the_mean_size": 24.1, "mean_absolute_difference_in_changes_between_members_as_percent_of_their_mean_size": null}}}, {"quantity": "the energy of the change from the bare film, against free H2O at 0 K, in eV for each (H2O taken up)", "methods_and_checks": ["Single points, in VASP unless another code is named, on r²SCAN+rVV10 structures that the learned potential PET-MAD searched, at 0 K with static nuclei. One-shot HSE06 is HSE06's energy and levels on r²SCAN+rVV10's orbitals, without self-consistency. r²SCAN+rVV10's adsorption energies of water, with no vibrations, against 10 heats measured on oxides' powders: 39% off on average (our mark is 25%), and 10 are too large in size; the changes between them are 59% off (mark 50%), and 26 of 33 go the right way. This missed our marks. r²SCAN+rVV10's adsorption energies of water and ammonia, with no vibrations, against 6 from thermal desorption off single faces of TiO2 and MgO: 24% off on average (our mark is 25%), and 5 are too large in size; the changes between them are 40% off (mark 50%), and 6 of 6 go the right way. This met our marks. r²SCAN+rVV10's surface energies with water, against 7 measured on powders: 62% off on average (our mark is 25%), and 0 are too large in size; the changes between them are 92% off (mark 50%), and 13 of 17 go the right way. This missed our marks. A search with twice the effort, from another seed, found a lower form, by over 0.02 J/m², in 3 of 34 films with an ending or moved ions that keep their phase. The largest gain was 0.09 J/m², or 8% of their mean surface energy. The records give the forms so found, but a film with no such start may have missed as much."], "members": [{"member": "HfO2", "note": "Some of its molecules are on no cation, and its levels depend on how those are turned, so they aren't compared.", "r²SCAN+rVV10": -1.291, "r²SCAN": -1.147, "PBEsol": -1.154, "LDA": -1.522, "one-shot HSE06": -0.974}, {"member": "ZrO2", "note": "Some of its molecules are on no cation, and its levels depend on how those are turned, so they aren't compared.", "r²SCAN+rVV10": -1.216, "r²SCAN": -1.078, "PBEsol": -1.093, "LDA": -1.452, "one-shot HSE06": -0.929}, {"member": "Hf0.5Zr0.5O2", "note": "Some of its molecules are on no cation, and its levels depend on how those are turned, so they aren't compared.", "r²SCAN+rVV10": -1.253, "r²SCAN": -1.112, "PBEsol": -1.125, "LDA": -1.492, "one-shot HSE06": -0.948}], "agreement": {"margin": 0.03, "all methods": {"on_each_member's_sign": {"agree": 3, "disagree": 0}, "on_each_pair's_order": {"agree": 1, "disagree": 0, "too_close_to_tell": 2}}, "r²SCAN against r²SCAN+rVV10": {"on_each_member's_sign": {"agree": 3, "disagree": 0}, "on_each_pair's_order": {"agree": 3, "disagree": 0}, "mean_difference": 0.141, "mean_absolute_difference_as_percent_of_the_mean_size": 11.2, "mean_absolute_difference_in_changes_between_members_as_percent_of_their_mean_size": 8.0}, "PBEsol against r²SCAN+rVV10": {"on_each_member's_sign": {"agree": 3, "disagree": 0}, "on_each_pair's_order": {"agree": 2, "disagree": 0, "too_close_to_tell": 1}, "mean_difference": 0.129, "mean_absolute_difference_as_percent_of_the_mean_size": 10.3, "mean_absolute_difference_in_changes_between_members_as_percent_of_their_mean_size": 18.7}, "LDA against r²SCAN+rVV10": {"on_each_member's_sign": {"agree": 3, "disagree": 0}, "on_each_pair's_order": {"agree": 2, "disagree": 0, "too_close_to_tell": 1}, "mean_difference": -0.235, "mean_absolute_difference_as_percent_of_the_mean_size": 18.8, "mean_absolute_difference_in_changes_between_members_as_percent_of_their_mean_size": 10.7}, "one-shot HSE06 against r²SCAN+rVV10": {"on_each_member's_sign": {"agree": 3, "disagree": 0}, "on_each_pair's_order": {"agree": 1, "disagree": 0, "too_close_to_tell": 2}, "mean_difference": 0.303, "mean_absolute_difference_as_percent_of_the_mean_size": 24.2, "mean_absolute_difference_in_changes_between_members_as_percent_of_their_mean_size": 40.0}}}, {"quantity": "the mean surface stress, in N/m", "methods_and_checks": ["Single points, in VASP unless another code is named, on r²SCAN+rVV10 structures that the learned potential PET-MAD searched, at 0 K with static nuclei. One-shot HSE06 is HSE06's energy and levels on r²SCAN+rVV10's orbitals, without self-consistency. It hasn't been checked against measurements. A search with twice the effort, from another seed, found a lower form, by over 0.02 J/m², in 3 of 34 films with an ending or moved ions that keep their phase. The largest gain was 0.09 J/m², or 8% of their mean surface energy. The records give the forms so found, but a film with no such start may have missed as much."], "members": [{"member": "HfO2", "note": "Some of its molecules are on no cation, and its levels depend on how those are turned, so they aren't compared.", "r²SCAN+rVV10": 1.38}, {"member": "ZrO2", "note": "Some of its molecules are on no cation, and its levels depend on how those are turned, so they aren't compared.", "r²SCAN+rVV10": 1.31}, {"member": "Hf0.5Zr0.5O2", "note": "Some of its molecules are on no cation, and its levels depend on how those are turned, so they aren't compared.", "r²SCAN+rVV10": 1.46}]}]}